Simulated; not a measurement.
{"formula": "CsNaCoCl4", "space_group": "P2_1/m", "property": "band gap", "method": {"name": "HSE06, without phonons or spin–orbit coupling", "program": "dft", "known_error": "In our tests on 44 magnetic insulators of 3d metals, HSE06 missed the measured gap, mostly an edge of absorption, by 0.7 eV on average, and was usually too wide."}, "notes": ["Whether the gap is direct is judged in the zone of the magnetic cell, which is twice as large as the crystal's primitive cell and folds its bands.", "Excitations within a partly filled d shell can absorb light far below this gap.", "The remaining notes are on the crystal's structure and ground state.", "r²SCAN+U+rVV10 can choose the wrong magnetic order, or give one to a crystal that really has none."], "structure": {"cell": {"a": 6.514, "b": 6.978, "c": 9.195, "beta": 109.31}, "sites": [["Cs", "2e", 0.2441, 0.25, 0.4373], ["Na", "2e", 0.2865, 0.25, 0.9537], ["Co", "2e", 0.7137, 0.25, 0.8283], ["Cl", "2e", 0.8883, 0.25, 0.651], ["Cl", "2e", 0.9527, 0.25, 0.0686], ["Cl", "4f", 0.48, -0.0022, 0.7906]], "relaxed_in": "r²SCAN+U+rVV10 (U = 2.3 eV on Co)", "starting_structure": "a calculated one from the Alexandria database"}, "values": {"band_gap_eV": 4.71, "gap_type": "direct", "least_direct_gap_eV": 4.71, "sizes_of_the_largest_moments_within_atomic_spheres_μB": {"Co": 2.58}}, "ground_state": {"method": "r²SCAN+U+rVV10", "program": "dft", "energy_above_hull_meV_per_atom": 50, "band_gap_eV": 3.67, "magnetic_order": "antiferromagnetic"}, "run_times": {"this_property": ["HSE06 single point with band energies (28 atoms, 9 k-points, bands at 8 k-points, spin-polarised): 82 s on 32 vCPUs (Intel Xeon)."]}}